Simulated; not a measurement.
{"formula": "Ba3Y2NpO9", "space_group": "Immm", "property": "Bader charges", "method": {"name": "r²SCAN+U (U = 1 eV on Np), with Bader's analysis of the density", "program": "our DFT code", "known_error": "In our tests on over 100 crystals, our DFT code's and VASP's mean charges of an element differed by 0.01 e in the median, and by about 0.3 e at most, in perchlorates, where our DFT code's match a calculation with all the electrons."}, "notes": ["Sites are numbered by element in the order of the structure's list, and are given only where an element's atoms differ by 0.05 e or more.", "A Bader charge is not an oxidation state: in a salt it's usually smaller, and in an alloy it also counts how the atoms share the space.", "Our own script averages the atoms' charges, and gives any maximum of the density on a bond between two like atoms of a non-metal or metalloid to those atoms.", "The values leave out spin–orbit coupling.", "The remaining notes are on the crystal's structure and ground state.", "The ground state's moments on neptunium are the spins alone, without the orbital moments that spin–orbit coupling brings. The real moments on neptunium, and their order, may be quite different, or they may vanish.", "With spin–orbit coupling a gap in r²SCAN+U is usually too narrow, so it needn't be nearer the real one than the gap without.", "r²SCAN+U can choose the wrong magnetic order, or give one to a crystal that really has none."], "caution": "The crystal's structure or ground state is in some doubt; see the notes after the results.", "structure": {"cell": {"a": 6.143, "b": 8.727, "c": 18.459}, "sites": [["Ba", "4g", 0, 0.228, 0], ["Ba", "8l", 0, 0.2628, 0.3432], ["Y", "2b", 0, 0.5, 0.5], ["Y", "2c", 0.5, 0.5, 0], ["Y", "4i", 0, 0, 0.1689], ["Np", "4j", 0.5, 0, 0.3338], ["O", "4h", 0, 0.2472, 0.5], ["O", "8l", 0, 0.2613, 0.1669], ["O", "8m", 0.2491, 0, 0.0872], ["O", "8m", 0.2594, 0, 0.4119], ["O", "8m", 0.2649, 0, 0.2551]], "relaxed_in": "r²SCAN+U (U = 1 eV on Np)", "starting_structure": "a guess, made by putting other elements into another crystal's structure, and relaxing or resizing it with learned potentials"}, "values": {"mean_charges_e": {"Ba": 1.59, "Y": 2.19, "Np": 2.8, "O": -1.33}, "charges_of_unlike_sites_e": {"O1": -1.47, "O2": -1.27, "O3": -1.46, "O4": -1.26, "O5": -1.25}, "mean_basin_volumes_Å3": {"Ba": 24.6, "Y": 11.9, "Np": 13.6, "O": 15.1}}, "ground_state": {"method": "r²SCAN+U", "program": "our DFT code", "energy_above_hull_meV_per_atom": 5, "magnetic_order": "antiferromagnetic"}, "notes_on_the_results": {"notes": ["The remaining notes are on the crystal's structure and ground state.", "The ground state's band edges weren't searched for again with spin–orbit coupling, so its gap with that may be too wide."]}, "run_times": {"this_property": ["Our DFT code, r²SCAN+U single point with Bader charges (60 atoms, 36 k-points, spin-polarised): 92 s on 16 vCPUs (AMD EPYC)."]}}